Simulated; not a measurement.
{"formula": "SrAs2P", "space_group": "C2/m", "property": "plasma frequency and Fermi velocity", "method": {"name": "r²SCAN", "program": "The DFT code and BoltzTraP2 26.3.1", "known_error": "In our tests on 28 metals, its plasma frequencies missed the measured ones by 13% in the median and were mostly too high, most of all in the magnets Fe and FeSn, at 1.7 and 2.6 times the measured."}, "caution": "Some of these results are doubtful; see the notes after them.", "structure": {"cell": {"a": 9.518, "b": 7.603, "c": 5.879, "beta": 113.1}, "sites": [["Sr", "4i", 0.1691, 0, 0.3478], ["As", "8j", 0.1322, 0.2407, 0.8085], ["P", "4i", 0.5028, 0, 0.8101]], "relaxed_in": "r²SCAN", "starting_structure": "a calculated one, made by putting other elements into a structure from the Materials Project or the Crystallography Open Database and relaxing it with the learned potential PET-OMat"}, "values": {"plasma_frequency_eV": null, "rms_fermi_velocity_1e5_m_per_s": null, "resistivity_times_mean_free_path_1e-16_ohm_m2": null}, "ground_state": {"method": "r²SCAN", "program": "dft", "energy_above_hull_meV_per_atom": 11, "magnetic_order": "none"}, "notes_on_the_results": {"notes": ["BoltzTraP2 interpolated the bands from 16857 irreducible k-points. The sums over the Fermi surface are at 300 K, without spin–orbit coupling. The plasma frequency is Drude's, unscreened. All electrons are taken to have one mean free path λ, which isn't calculated. Correlations that make electrons heavier are left out. The figures below failed a check, so they are only a guide, and aren't given as values.", "The plasma frequency is 0.40 eV along b, 0.24 at 12° from [101] and 0.21 at 16° from [10−1], with a root mean square of 0.30. The root-mean-square velocity is 2.95 × 10⁵ m/s. On their own k-mesh, these sums have 0.009 states per eV and atom at the Fermi level.", "The resistivity times λ is 996 × 10⁻¹⁶ Ω m² along b, 2800 at 11° from the normal to the bc plane and 3500 at 11° from c, with a harmonic mean of 1800. A product of over 999 isn't given as a value, since it is only rough, and the k-mesh's noise can make it far too low.", "With under 0.02 states per eV and atom at the Fermi level the sums are unsure, since the k-meshes may miss or misjudge such small pockets of carriers. The valence and conduction bands overlap by next to nothing, if at all, so the number of carriers depends strongly on the temperature.", "These figures aren't quite converged: between the two densest k-meshes that were used, the lowest, the middle and the highest plasma frequency differ by 0.02, 0.01 and 0.02 eV, and their root mean square by 6%.", "The remaining notes are on the crystal's structure and ground state.", "The ground state's bands, in r²SCAN, touch or overlap only slightly, and that functional can close a real gap."]}, "run_times": {"this_property": ["r²SCAN single point with band energies, 19 runs (8 atoms, 120 k-points): from 9 s (bands at 114 k-points) to 40 s (bands at 2,408 k-points) on 16 vCPUs (AMD EPYC), summing to 7.4 min.", "BoltzTraP2, band interpolation and Boltzmann transport, 4 runs (8 atoms): from 3 s (2 bands, 114 irreducible k-points) to 19 s (3 bands, 2,162 irreducible k-points) on 4 vCPUs (AMD EPYC), summing to 29 s.", "BoltzTraP2, band interpolation and Boltzmann transport, 2 runs (8 atoms, 3 bands): 2.4 min (5,868 irreducible k-points) and 16 min (16,857 irreducible k-points) on 32 vCPUs.", "Together these used 12 vCPU-hours."]}}